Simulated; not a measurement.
{"formula": "Zn3In2Te6", "space_group": "R3", "property": "band gap", "method": {"name": "HSE06, without phonons or spin–orbit coupling, but for the values that name the coupling", "program": "dft", "known_error": "In our tests on 150 semiconductors to which it gave 1 to 4 eV, HSE06 missed the measured gap by 0.3 eV on average, and was up to about 1 eV too narrow in ionic ones."}, "notes": ["The change that spin–orbit coupling makes to the gap is from HSE06 made self-consistent with it.", "In our tests on 16 gaps under 4 eV, HSE06 with the coupling was 0.2 eV narrower than measured on average, and it can be 1 eV narrower in an ionic crystal."], "structure": {"cell": {"a": 7.488, "c": 21.419}, "sites": [["Zn", "9b", 0.0026, 0.3141, 0], ["In", "3a", 0, 0, 0.1635], ["In", "3a", 0, 0, 0.4965], ["Te", "3a", 0, 0, 0.2959], ["Te", "3a", 0, 0, 0.6279], ["Te", "3a", 0, 0, 0.949], ["Te", "9b", 0.0006, 0.296, 0.7892]], "relaxed_in": "r²SCAN+rVV10", "starting_structure": "a calculated one, made by putting other elements into a structure from the Materials Project or the Crystallography Open Database and relaxing it with the learned potential PET-OMat"}, "values": {"band_gap_eV": 1.56, "gap_type": "direct", "valence_top_at": "Γ", "conduction_bottom_at": "Γ", "least_direct_gap_eV": 1.56, "band_gap_with_spin_orbit_eV": 1.25, "least_direct_gap_with_spin_orbit_eV": 1.25}, "ground_state": {"method": "r²SCAN+rVV10", "program": "dft", "energy_above_hull_meV_per_atom": 19, "band_gap_eV": 1.21, "band_gap_with_spin_orbit_eV": 0.94, "magnetic_order": "none"}, "run_times": {"this_property": ["HSE06 single point with band energies (11 atoms, 4×4×4 k-mesh, bands at 1 k-point): 59 s on 16 vCPUs (AMD EPYC).", "HSE06 single point (11 atoms, 16 k-points): 15 s on 16 vCPUs (AMD EPYC).", "HSE06+SOC single point (11 atoms, 16 k-points): 93 s on 16 vCPUs (AMD EPYC).", "Together these used 45 vCPU-minutes."]}}